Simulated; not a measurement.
{"formula": "KTcO4", "space_group": "I4_1/a", "property": "point defect", "of": {"defect": "Mo on Tc's site"}, "method": {"name": "DD-RSH-CAM supercell at one k-point, with the atoms held where r²SCAN left them after a search in PBEsol, and corrected for its size", "program": "VASP 6.6.1, with our DFT code for the band gap and the permittivities, and pydefect 0.10.1 for the correction", "known_error": "Four deep acceptors' levels were 0.4 to 1.2 eV deeper than measured."}, "notes": ["Charges from +3 to −1 were calculated, in a supercell of 60 atoms whose images lie 10.9 Å apart. There, at one mean-value k-point, away from Γ, VASP relaxed 17 defect structures with PBEsol, and then, with r²SCAN, the best at each charge that the defect held. A relaxation stops, often at its first step in the second functional, once it is predicted to gain under 4 meV more in the first or 8 meV in the second, and that gain is counted. One that runs out of steps may have up to 50 meV left. The size correction (after Kumagai and Oba) uses a static permittivity of 4.8 to 5.6 by axis.", "VASP then ran DD-RSH-CAM on five of the defect's structures and on the perfect cell, with the atoms held. Those are the states that were stable in r²SCAN or might become so, with any other spin that lay lowest in PBEsol but that neither of the two could hold, and the hybrid hasn't tested any other charge. The valence-band top is the perfect cell's highest level, moved by r²SCAN's step from its k-point to the true top, and the gap of 7.1 eV is DD-RSH-CAM's by our DFT code. DD-RSH-CAM's share of exact exchange falls from 100% at short range to 37% at long range, which is the inverse of the crystal's electronic permittivity, and is half way between at 0.4 Å. Where a band edge is made of d levels whose shell isn't full, DD-RSH-CAM's gap can be far too wide: by 1 to 3 eV in the monoxides from MnO to NiO (Liu et al., 2020, J. Phys.: Condens. Matter 32, 015502). In our tests it is 0.7 eV too wide in TiO₂, whose shell is empty, and in LiCoO₂, whose cobalt has no moment, it is 6.5 eV where HSE06 gives 4.2.", "Where Mo has a partly filled d or f shell, its levels are less sure, since its structures and spins come from semilocal functionals, and a hybrid too can misplace such a shell.", "This Mo has no valence electron left to give once the defect's charge is −1, so at +1 the further holes are on the host's atoms. Only the nearest neighbours are listed, so longer bonds may be left out.", "The remaining notes are on the crystal's structure and ground state.", "The gap in r²SCAN is typically 20 to 30% too narrow, by our tests."], "caution": "Some of these results are doubtful; see the notes after them.", "structure": {"origin_choice": 2, "cell": {"a": 5.657, "c": 12.62}, "sites": [["K", "4a", 0, 0.25, 0.125], ["Tc", "4b", 0, 0.25, 0.625], ["O", "16f", 0.1198, 0.0314, 0.7024]], "relaxed_in": "r²SCAN", "starting_structure": "a calculated one from the Materials Project"}, "values": {"host_band_gap_eV": 7.12, "stable_charges": [1, 0, -1], "further_charges_may_be_stable": true, "transition_levels": [{"charges": "+1/0", "above_valence_band_eV": 3.42, "below_conduction_band_eV": 3.69}, {"charges": "0/-1", "above_valence_band_eV": 3.97, "below_conduction_band_eV": 3.14}]}, "ground_state": {"method": "r²SCAN", "program": "our DFT code", "energy_above_hull_meV_per_atom": 0, "magnetic_order": "none"}, "notes_on_the_results": {"notes": ["A charge of +2 isn't counted, since in r²SCAN the last carrier at +2 lies on the host, and is repelled by the defect.", "As the Fermi level rises through the gap, the defect's charge seems to go from +2 to +1, then 0, then −1. (+2/+1) isn't settled, and came out 2.05 eV above the valence-band top and 5.07 eV below the conduction-band bottom. (+1/0) lies 3.42 eV above the valence-band top and 3.69 eV below the conduction-band bottom. (0/−1) lies 3.97 eV above the valence-band top and 3.14 eV below the conduction-band bottom.", "Counting from the valence-band top, the study from r²SCAN's energies, in HSE06's gap of 4.8 eV, has (+2/+1) at 0.41 eV; (+1/0) unsettled at 1.09 eV; (0/−1) at 2.76 eV. That puts (+2/+1) 4.36 eV and (0/−1) 2.01 eV below HSE06's conduction-band bottom. That study's energy at a charge of 0 isn't plain r²SCAN's, whose self-interaction tends to spread a carrier. The trapped hole's energy is taken from its orbital, as calculated in the same structure without that carrier. Not all of that study's levels are settled.", "At a charge of −1, it has 4 O at 1.77 Å, where Tc had 4 O at 1.72 Å. At a charge of 0, with one unpaired electron and 55% of the atoms' spin on one O, it has 4 O at 1.73 to 1.86 Å, where Tc had 4 O at 1.72 Å. At a charge of +1, it has 4 O at 1.72 to 1.93 Å, where Tc had 4 O at 1.72 Å, and lies 0.7 Å off the site, and 4 O atoms have moved 0.8 to 1.0 Å off their sites, and two O have formed a bond of 1.46 Å. At a charge of +2, with one unpaired electron and 88% of the atoms' spin on two O, it has 2 O at 1.69 Å, where Tc had 4 O at 1.72 Å (of which 2 O are now 2.07 Å away), and lies 0.7 Å off the site, and 3 O atoms have moved 0.9 to 1.1 Å off their sites, and two O have formed a bond of 1.34 Å.", "At a charge of 0, DD-RSH-CAM leaves a force of 3.1 eV/Å, net of any in the perfect cell, on an atom, so that state might gain up to some tenths of an eV by relaxing. With self-interaction taken out, the study in r²SCAN traps a hole 2.76 eV from the valence-band top, at a charge of 0. Methods can differ by half an eV or more on such a carrier, even on one structure.", "The remaining notes are on the crystal's structure and ground state.", "Learned potentials relaxed some other structures of this formula and put them higher, and DFT didn't calculate them, so one may still be lower."]}, "run_times": {"this_property": ["Our DFT code, r²SCAN DFPT permittivity and Born charges with their ground state (12 atoms, 4×4×4 k-mesh, further k-points of its own for the field's response): 9 s on 16 vCPUs (AMD EPYC).", "Our DFT code, RPA@r²SCAN dielectric matrix at one q-point with its ground state (12 atoms, 4 k-points, 842 empty bands, 150 eV screening cutoff): 17 s on 16 vCPUs (Intel Xeon).", "Our DFT code, DD-RSH-CAM single point (12 atoms, 32 k-points): 22 s on 16 vCPUs (Intel Xeon).", "Our DFT code, r²SCAN single point (12 atoms, 4×4×4 k-mesh): 7 s on 4 vCPUs (AMD EPYC).", "Our DFT code, HSE06 single point (12 atoms, 32 k-points): 39 s on 16 vCPUs (AMD EPYC).", "Our DFT code, r²SCAN single point with band energies (12 atoms, 5×5×5 k-mesh, bands at 4 k-points): 7 s on 4 vCPUs (AMD EPYC).", "Our DFT code, r²SCAN DFPT Γ-point phonons, permittivity and Born charges with their ground state (12 atoms, 4×4×4 k-mesh, further k-points of its own for the field's response): 20 s on 16 vCPUs (AMD EPYC).", "pydefect, finite-size charge corrections, 28 runs: 2 to 3 s each on 4 vCPUs, summing to 64 s.", "Its runs, timed or not, include those on the perfect crystal, and the semilocal search for the defect's structures."]}}